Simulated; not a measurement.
{"formula": "MgTa2O6", "space_group": "P4_2/mnm", "property": "relaxed structure and ground state", "method": {"name": "PBE+D3", "program": "dft", "in_general": "The crystal is relaxed with density functional theory in a plane-wave PAW code, using PBE+D3, with spin. That is PBE, a GGA functional, with the D3(BJ) correction for dispersion forces. DFT starts from a learned potential's guess (PET-MAD or PET-OMat) where that lies near the starting structure, and from the starting structure too where the guess goes far. A few collinear magnetic orders are tried wherever a moment survives, and the relaxation keeps the starting symmetry unless such an order lowers it. All this is at 0 K, for perfectly ordered crystals, without zero-point energy, spin–orbit coupling or a Hubbard U."}, "structure": {"cell": {"a": 4.742, "c": 9.212}, "sites": [["Mg", "2a", 0, 0, 0], ["Ta", "4e", 0, 0, 0.3322], ["O", "4f", 0.3101, 0.3101, 0], ["O", "8j", 0.2977, 0.2977, 0.3246]], "relaxed_in": "PBE+D3", "starting_structure": "a measured one from the Crystallography Open Database", "before_relaxation": {"space_group": "P4_2/mnm", "cell": {"a": 4.719, "c": 9.2}, "sites": [["Mg", "2a", 0, 0, 0], ["Ta", "4e", 0, 0, 0.3319], ["O", "4f", 0.308, 0.308, 0], ["O", "8j", 0.297, 0.297, 0.323]]}}, "values": {"volume_Å3_per_atom": 11.51, "density_g_per_cm3": 7.73, "formation_energy_eV_per_atom": -2.896, "band_gap_eV": 2.96, "least_direct_gap_eV": 3.01, "magnetic_order": "none"}, "measured": ["Measured at an unlisted temperature: a = 4.719 Å and c = 9.200 Å (Journal of Solid State Chemistry 142, 263, 1999; COD 2002433). The relaxed volume is 1.1% larger. In the measured cell, the relaxed fractional coordinates put every atom within 0.02 Å of its measured place."], "notes_on_the_results": {"notes": ["Relaxed MgTa₂O₆: space group P4_2/mnm, 18 atoms in the primitive cell, 11.51 Å³ per atom, 7.73 g/cm³", "Neighbours: Mg has 6 O (2 at 2.08 and 4 at 2.11 Å) [MgO₆ octahedron, angles 80 to 100°]. Ta has 6 O (2 at 1.98 and 4 at 2.00 Å) [TaO₆ octahedron, angles 79 to 97°]. O1 has 2 Ta at 2.00 Å and 1 Mg at 2.08 Å. O2 has 2 Ta at 1.98 and 2.00 Å and 1 Mg at 2.11 Å. The shortest Mg–Ta distance is 3.06 Å and Ta–Ta 3.09 Å.", "Formation energy: −2.896 eV per atom, from hcp Mg (space group P6_3/mmc), bcc Ta (space group Im-3m) and O₂ molecules.", "Magnetism: no moments survive from a start with parallel spins.", "Band gap (PBE+D3): 2.96 eV, indirect, from Γ to a point near k = (0.23, 0, 0). At their nearest, the two edges' k-points lie 0.30 Å⁻¹ apart. The least direct gap is 3.01 eV, at Γ. Here k is in the reciprocal axes of the conventional cell."]}, "run_times": {"this_calculation": ["PBE+D3 single point, 2 runs (18 atoms): 7 s (192 k-points) and 9 s (75 k-points, spin-polarised) on 4 vCPUs.", "PBE+D3 relaxation (18 atoms, 75 k-points, 6 steps): 7 s on 4 vCPUs (AMD EPYC).", "PBE+D3 single point with band energies, 2 runs (18 atoms, 75 k-points): 6 s (bands at 16 k-points) and 8 s (bands at 59 k-points) on 4 vCPUs (AMD EPYC).", "s-dftd3, D3 dispersion energies at several volumes (18 atoms): 2 s on 4 vCPUs (Intel Xeon).", "Together these used 2.6 vCPU-minutes."]}}